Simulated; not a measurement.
{"formula": "ZnBe2Se3", "space_group": "Cc", "property": "point defect", "of": {"defect": "Zn on Se's site", "site": ["Se", "4a", 0.1047, 0.4183, 0.3682]}, "method": {"name": "HSE06 supercell at one k-point, with the atoms held where r²SCAN left them after a search in PBEsol, and corrected for its size", "program": "VASP 6.6.1, with our DFT code for the band gap and the permittivities, and pydefect 0.10.1 for the correction", "known_error": "This sort of defect wasn't checked systematically, but donors' levels deeper than 0.1 eV were 0.3 eV from measured ones on average, and anion vacancies' 0.5 eV."}, "notes": ["Only the nearest neighbours are listed, so longer bonds may be left out.", "The remaining notes are on the crystal's structure and ground state.", "The gap in r²SCAN is typically 20 to 30% too narrow, by our tests."], "caution": "Some of these results are doubtful; see the notes after them.", "values": {"host_band_gap_eV": 3.53, "stable_charges": [2, 1, 0, -1, -2], "further_charges_may_be_stable": true, "transition_levels": [{"charges": "+2/+1", "above_valence_band_eV": 1.48, "below_conduction_band_eV": 2.06}, {"charges": "+1/0", "above_valence_band_eV": 1.95, "below_conduction_band_eV": 1.58}, {"charges": "0/-1", "above_valence_band_eV": 2.52, "below_conduction_band_eV": 1.01}, {"charges": "-1/-2", "above_valence_band_eV": 3.41, "below_conduction_band_eV": 0.12}]}, "structure": {"cell": {"a": 6.517, "b": 11.322, "c": 6.505, "beta": 109.1}, "sites": [["Zn", "4a", 0, 0.0863, 0], ["Be", "4a", -0.0002, 0.4167, 0.0014], ["Be", "4a", 0.002, 0.2543, 0.502], ["Se", "4a", 0.1047, 0.4183, 0.3682], ["Se", "4a", 0.1349, 0.2621, 0.8701], ["Se", "4a", 0.1394, 0.0951, 0.3934]], "relaxed_in": "r²SCAN", "starting_structure": "a calculated one from the Alexandria database"}, "ground_state": {"method": "r²SCAN", "program": "our DFT code", "energy_above_hull_meV_per_atom": 14, "magnetic_order": "none"}, "notes_on_the_results": {"notes": ["Charges from +2 to −4 were calculated, in a supercell of 48 atoms whose images lie 9.9 Å apart. There, at one mean-value k-point, away from Γ, VASP relaxed 24 defect structures with PBEsol, and then, with r²SCAN, the best at each charge that the defect held. A relaxation stops, often at its first step in the second functional, once it is predicted to gain under 4 meV more in the first or 8 meV in the second, and that gain is counted. One that runs out of steps may have up to 50 meV left. The size correction (after Kumagai and Oba) uses a static permittivity of 8.2 to 8.3 by axis. Of three sites it is on the one that is lowest at a charge of −4, by 0.73 and 1.14 eV in PBEsol. Its other charges were started only there, and on another site its levels may differ.", "VASP then ran HSE06 on five of the defect's structures and on the perfect cell, with the atoms held. Those are the states that were stable in r²SCAN or might become so, and the hybrid hasn't tested any other charge. The valence-band top is the perfect cell's highest level, moved by r²SCAN's step from its k-point to the true top, and the gap of 3.5 eV is HSE06's by our DFT code.", "As the Fermi level rises through the gap, the defect's charge seems to go from +2 to +1, then 0, then −1, then −2. (+2/+1) lies 1.48 eV above the valence-band top and 2.06 eV below the conduction-band bottom. (+1/0) lies 1.95 eV above the valence-band top and 1.58 eV below the conduction-band bottom. (0/−1) lies 2.52 eV above the valence-band top and 1.01 eV below the conduction-band bottom. (−1/−2) lies 3.41 eV above the valence-band top and 0.12 eV below the conduction-band bottom.", "Counting from the valence-band top, the study from r²SCAN's energies, in the same gap, has (+2/+1) at 1.32 eV; (+1/0) at 1.90 eV; (0/−1) at 2.44 eV; (−1/−2) at 3.40 eV.", "At a charge of −2, it has 3 Be at 2.15 to 2.38 Å and 1 Zn at 2.36 Å, where Se had 3 Be at 2.25 Å and 1 Zn at 2.43 Å, and lies 0.4 Å off the site, and one Zn atom has moved 1.1 Å off its site. At a charge of −1, with one unpaired electron and 78% of the atoms' spin on one Zn and two Be, it has 3 Be at 2.21 to 2.45 Å and 1 Zn at 2.40 Å, where Se had 3 Be at 2.25 Å and 1 Zn at 2.43 Å, and lies 0.4 Å off the site, and one Zn atom has moved 1.1 Å off its site. At a charge of 0, it has 3 Be at 2.21 to 2.59 Å and 1 Zn at 2.41 Å, where Se had 3 Be at 2.25 Å and 1 Zn at 2.43 Å, and lies 0.3 Å off the site, and one Zn atom has moved 1.0 Å off its site. At a charge of +1, with one unpaired electron and 78% of the atoms' spin on one Zn and two Be, it has 3 Be at 2.33 to 2.73 Å and 1 Zn at 2.73 Å, where Se had 3 Be at 2.25 Å and 1 Zn at 2.43 Å, and lies 0.3 Å off the site. At a charge of +2, it has 3 Be at 2.60 to 2.79 Å and 1 Zn at 2.70 Å, where Se had 3 Be at 2.25 Å and 1 Zn at 2.43 Å.", "That near the conduction-band bottom, and at so high a charge, (−1/−2) may not lie in the gap at all, given the error of the correction for the cell's size.", "The study in r²SCAN has these doubts, which the hybrid hasn't tested. A separate search, for the crystal's doping limits, found this defect lower, with a formation energy at the valence-band top of 1.52 eV at a charge of +1, 5.71 eV at −1 and 9.17 eV at −2, though perhaps on another site. So a stable charge or a level may be missing or wrong here.", "HSE06 often makes so wide a gap too narrow, by a few tenths of an eV or, in the widest, by over 2 eV, so levels may lie further from one edge or both than is given, and one just inside the true gap may be missed."]}, "run_times": {"this_property": ["Our DFT code, r²SCAN single point (12 atoms, 36 k-points): 9 s on 4 vCPUs (Intel Xeon 6975P-C).", "Our DFT code, HSE06 single point with band energies (12 atoms, 3×3×3 k-mesh, bands at 3 k-points): 64 s on 16 vCPUs (Intel Xeon Platinum 8488C).", "Our DFT code, r²SCAN single point with band energies (12 atoms, 100 k-points, bands at 4 k-points): 15 s on 4 vCPUs (AMD EPYC 9R14).", "Our DFT code, r²SCAN DFPT Γ-point phonons, permittivity and Born charges with their ground state (12 atoms, 36 k-points, further k-points of its own for the field's response): 31 s on 16 vCPUs (AMD EPYC).", "pydefect, finite-size charge corrections, 31 runs: 1 to 3 s each on 4 vCPUs, summing to 70 s.", "Its runs, timed or not, include those on the perfect crystal, and the semilocal search for the defect's structures."]}}